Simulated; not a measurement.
{"formula": "SrMgCuGe2", "space_group": "I-4m2", "property": "orbital make-up of the electronic states", "method": {"name": "r²SCAN, with Löwdin's projections of the states", "program": "our DFT code", "known_error": "In our tests on 61 crystals, our DFT code and VASP agreed within 0.05 eV on a centre and 1 point on a share nine times in ten, but another choice of orbitals often changes a share by 10 to 60% of itself, and typically moves a centre by 0.1 eV, or by 0.3 for an early metal's d and 0.7 for a metal's p."}, "notes": ["Our DFT code projects the states on free atoms' orbitals, made orthogonal by Löwdin's method, and our own script averages over energy, so counts and shares are approximate.", "A shell's centre is the mean energy of the middle 80% of its filled states, over all its element's atoms, and its marks are the means around their 10% and 90% points. Its count includes its share of the bonds, so a formally empty shell has one too.", "Energies are from the Fermi level, and states are counted down to −12 eV, or −17 for Ge 4s and Ge 4p. A shell may have gaps between its marks, so its centre is a mean and needn't be a level. Weight in a distant band can pull a mark far out, and the centre too.", "Densities of states are of both spins, and are converged to about 5%, except beside narrow peaks and in dips. Those at the Fermi level are averaged over about 0.1 eV, so beside a steep edge they take in its tail.", "The rest of the states lies in shells that aren't named, such as most elements' outer s, or in no orbital, as between the atoms. Most metals' empty p shells aren't projected on, so their neighbours' counts and shares take in part of that weight.", "The empty d shell of Sr is projected on for the shares, and not for the counts.", "The d shell of Sr is wide enough to take in part of the neighbours' states, so its weight at the Fermi level can be too high."], "structure": {"cell": {"a": 4.323, "c": 11.019}, "sites": [["Sr", "2a", 0, 0, 0], ["Mg", "2c", 0, 0.5, 0.25], ["Cu", "2d", 0, 0.5, 0.75], ["Ge", "4e", 0, 0, 0.3854]], "relaxed_in": "r²SCAN", "starting_structure": "a calculated one from the Open Quantum Materials Database"}, "values": {"filled_shells": {"Cu 3d": {"electrons_per_atom": 9.8, "centre_eV": -2.93, "lower_mark_eV": -3.5, "upper_mark_eV": -2.0}, "Ge 4s": {"electrons_per_atom": 1.6, "centre_eV": -8.64, "lower_mark_eV": -10.1, "upper_mark_eV": -4.2}, "Ge 4p": {"electrons_per_atom": 3.8, "centre_eV": -2.52, "lower_mark_eV": -5.2, "upper_mark_eV": -0.7}}, "states_at_the_fermi_level_per_eV_per_atom": 0.23, "mean_states_per_eV_per_atom_in_ranges_from_the_fermi_level": {"−1.5 to 0 eV": 0.44, "−0.3 to 0 eV": 0.25, "0 to 0.3 eV": 0.22, "0 to 1.5 eV": 0.27}, "shares_at_the_fermi_level_percent": {"Ge 4p": 62, "Sr 4d": 16, "Cu 3d": 9, "Ge 4s": 3, "the rest": 9}, "states_at_the_fermi_level_per_eV_per_atom_of_its_element": {"Sr 4d": 0.18, "Cu 3d": 0.11, "Ge 4s": 0.02, "Ge 4p": 0.36}}, "ground_state": {"method": "r²SCAN", "program": "our DFT code", "energy_above_hull_meV_per_atom": 34, "magnetic_order": "none"}, "notes_on_the_results": {"notes": ["Within 1.5 eV of the Fermi level the density of states, per eV and atom and averaged over about 0.1 eV, is highest (0.78) at −1.40 eV. Within 1.5 eV of the Fermi level it is lowest (0.17) at +0.75 eV."]}, "run_times": {"this_property": ["Our DFT code, r²SCAN single point with density of states, 2 runs (5 atoms, 9×9×9 k-mesh, 16×16×16 k-mesh for the density of states): 53 to 61 s each on 4 vCPUs (AMD EPYC).", "Of these, the runs added for the analysis of the shells (methods run: r²SCAN) used 4.1 vCPU-minutes.", "Of these, the runs added for the analysis of the Fermi level (methods run: r²SCAN) used 3.5 vCPU-minutes.", "A calculation may also rest on runs that weren't added for it."]}}